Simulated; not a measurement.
{"formula": "Ca3PtAl3", "space_group": "C2/m", "property": "electric field gradients and quadrupole couplings", "method": {"name": "r²SCAN", "program": "dft", "known_error": "These runs use's own PAW data, which differ from the ground state's."}, "notes": ["The gradients are for atoms at rest. Vzz is the tensor's principal value of largest size. A coupling is the size of eQVzz/h, for the isotope's tabulated quadrupole moment Q (Stone, IAEA, INDC(NDS)-0833, 2021). A site's number counts its element's sites in the structure's order.", "Spin–orbit coupling is left out, which can move the gradients at and beside Pt. In our tests it moved some heavy elements' by next to nothing, and Bi's in Bi₂Se₃ by over half.", "We haven't compared a gradient at Pt with measurement, so the known error doesn't cover it."], "structure": {"cell": {"a": 11.484, "b": 4.139, "c": 15.406, "beta": 108.44}, "sites": [["Ca", "4i", 0.0094, 0, 0.3865], ["Ca", "4i", 0.1162, 0, 0.9213], ["Ca", "4i", 0.2489, 0, 0.2369], ["Pt", "4i", 0.2743, 0, 0.6187], ["Al", "4i", 0.3147, 0, 0.4637], ["Al", "4i", 0.4023, 0, 0.9223], ["Al", "4i", 0.46, 0, 0.7637]], "relaxed_in": "r²SCAN", "starting_structure": "a calculated one from the Alexandria database"}, "values": {"sites": {"Ca1": {"Vzz_1e21_V_per_m2": -2.31, "asymmetry": 0.72, "isotope": "43Ca", "quadrupole_coupling_size_MHz": 2.28, "highest_NQR_line_MHz": 0.461}, "Ca2": {"Vzz_1e21_V_per_m2": -1.15, "asymmetry": 0.57, "isotope": "43Ca", "quadrupole_coupling_size_MHz": 1.13, "highest_NQR_line_MHz": 0.234}, "Ca3": {"Vzz_1e21_V_per_m2": -0.84, "asymmetry": 0.4, "isotope": "43Ca", "quadrupole_coupling_size_MHz": 0.831, "highest_NQR_line_MHz": 0.175}, "Pt": {"Vzz_1e21_V_per_m2": -15.0, "asymmetry": 0.2, "Vzz_axis": "towards a neighbouring Al"}, "Al1": {"Vzz_1e21_V_per_m2": 2.54, "asymmetry": 0.53, "isotope": "27Al", "quadrupole_coupling_size_MHz": 8.99, "highest_NQR_line_MHz": 2.57}, "Al2": {"Vzz_1e21_V_per_m2": 2.61, "asymmetry": 0.12, "isotope": "27Al", "quadrupole_coupling_size_MHz": 9.25, "highest_NQR_line_MHz": 2.77}, "Al3": {"Vzz_1e21_V_per_m2": 3.25, "asymmetry": 0.5, "isotope": "27Al", "quadrupole_coupling_size_MHz": 11.5, "highest_NQR_line_MHz": 3.31}}}, "ground_state": {"method": "r²SCAN", "program": "dft", "energy_above_hull_meV_per_atom": 65, "magnetic_order": "none"}, "notes_on_the_results": {"notes": ["By Löwdin's projections in the DFT code, Pt's d orbitals hold 9.10 electrons, and dxy + dx²−y² − (dxz + dyz)/2 − dz² is +0.05, with z along the axis of Vzz. These counts move charge from anions to cations, so they compare only between sites with like neighbours, and to about 0.03 electron. A positive imbalance makes Vzz more positive, but uneven p orbitals, which aren't counted, often outweigh it.", "The gradient at Pt is what is left of large parts that cancel.", "At Ca1, Ca2, Ca3, Al1, Al2 and Al3, a coarser mesh of k-points may change the gradient by up to a quarter, or by 0.04 × 10²¹ V/m² where it is small."]}, "run_times": {"this_property": ["r²SCAN single point with electric field gradients (14 atoms, 576 k-points): 4.1 min on 4 vCPUs (Intel Xeon).", "r²SCAN single point with electric field gradients on a coarser k-mesh as a check (14 atoms, 288 k-points): 2.2 min on 4 vCPUs (Intel Xeon).", "r²SCAN single point (14 atoms, 288 k-points): 16 s on 16 vCPUs (AMD EPYC).", "Together these used 30 vCPU-minutes."]}}